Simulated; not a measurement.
{"formula": "La3SbSe6", "space_group": "Cmc2_1", "property": "electric field gradients and quadrupole couplings", "method": {"name": "r²SCAN+rVV10", "program": "dft", "known_error": "In our tests on 74 crystals, 83 quadrupole couplings of various elements lay typically 10% from the measured ones, and within 25% four times in five, though small ones can be far off."}, "notes": ["The gradients are for atoms at rest. Vzz is the tensor's principal value of largest size. A coupling is the size of eQVzz/h, for the isotope's tabulated quadrupole moment Q (Stone, IAEA, INDC(NDS)-0833, 2021). A site's number counts its element's sites in the structure's order.", "Spin–orbit coupling is left out, which can move the gradients at and beside Sb. In our tests it moved some heavy elements' by next to nothing, and Bi's in Bi₂Se₃ by over half.", "The remaining notes are on the crystal's structure and ground state.", "The gap in r²SCAN+rVV10 is typically 20 to 30% too narrow, by our tests."], "caution": "Some of these results are doubtful; see the notes after them.", "structure": {"cell": {"a": 11.512, "b": 14.414, "c": 7.29}, "sites": [["La", "4a", 0, 0.098, 0], ["La", "8b", 0.1837, 0.3997, 0.0967], ["Sb", "4a", 0, 0.3242, 0.6155], ["Se", "4a", 0, 0.2663, 0.2505], ["Se", "4a", 0, 0.49, 0.8537], ["Se", "8b", 0.1643, 0.0294, 0.2967], ["Se", "8b", 0.1649, 0.2398, 0.801]], "relaxed_in": "r²SCAN+rVV10", "starting_structure": "a calculated one from the Alexandria database"}, "values": {"sites": {"La1": {"Vzz_1e21_V_per_m2": -3.71, "asymmetry": 0.68, "isotope": "139La", "quadrupole_coupling_size_MHz": 18.5, "highest_NQR_line_MHz": 3.76}, "La2": {"Vzz_1e21_V_per_m2": -7.32, "asymmetry": 0.64, "isotope": "139La", "quadrupole_coupling_size_MHz": 36.5, "highest_NQR_line_MHz": 7.48}, "Sb": {"Vzz_1e21_V_per_m2": -6.23, "asymmetry": 0.46, "Vzz_axis": "at 47° to its shortest bond (to Se)", "isotope": "121Sb", "quadrupole_coupling_size_MHz": 81.8, "highest_NQR_line_MHz": 23.6}, "Se1": {"Vzz_1e21_V_per_m2": 17.2, "asymmetry": 0.13}, "Se2": {"Vzz_1e21_V_per_m2": 12.7, "asymmetry": 0.25}, "Se3": {"Vzz_1e21_V_per_m2": -1.48, "asymmetry": 0.93}, "Se4": {"Vzz_1e21_V_per_m2": 28.5, "asymmetry": 0.24}}}, "ground_state": {"method": "r²SCAN+rVV10", "program": "dft", "energy_above_hull_meV_per_atom": 63, "magnetic_order": "none"}, "notes_on_the_results": {"notes": ["By Löwdin's projections, Sb's p orbital along the axis of Vzz holds 0.85 electrons, and the two across it 0.80 each on average. These counts move charge from anions to cations, so they compare only between sites with like neighbours, and to about 0.03 electron. In our tests an imbalance of under 0.2 electron followed the gradient poorly.", "Where the asymmetry is near 1, Vzz's sign and axis say little."]}, "run_times": {"this_property": ["r²SCAN+rVV10 single point with electric field gradients (20 atoms, 72 k-points): 29 s on 16 vCPUs (AMD EPYC).", "r²SCAN+rVV10 single point (20 atoms, 72 k-points): 39 s on 16 vCPUs (AMD EPYC).", "Together these used 18 vCPU-minutes."]}}